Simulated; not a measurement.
{"formula": "LaAuZn", "space_group": "P6_3/mmc", "property": "orbital make-up of the electronic states", "method": {"name": "r²SCAN, with Löwdin's projections of the states", "program": "our DFT code", "known_error": "In our tests on 61 crystals, our DFT code and VASP agreed within 0.05 eV on a centre and 1 point on a share nine times in ten, but another choice of orbitals often changes a share by 10 to 60% of itself, and typically moves a centre by 0.1 eV, or by 0.3 for an early metal's d and 0.7 for a metal's p."}, "notes": ["Our DFT code projects the states on free atoms' orbitals, made orthogonal by Löwdin's method, and our own script averages over energy, so counts and shares are approximate.", "A shell's centre is the mean energy of the middle 80% of its filled states, over all its element's atoms, and its marks are the means around their 10% and 90% points. Its count includes its share of the bonds, so a formally empty shell has one too.", "In our tests against measurement (in arXiv:1505.05245 and arXiv:2007.11150), r²SCAN put the d states of Zn and Cd 1.6 to 3.2 eV too high.", "Energies are from the Fermi level, and states are counted down to −12 eV, or −17 for La 5d and Zn 3d. A shell may have gaps between its marks, so its centre is a mean and needn't be a level. Weight in a distant band can pull a mark far out, and the centre too.", "Densities of states are of both spins, and are converged to about 5%, except beside narrow peaks and in dips. Those at the Fermi level are averaged over about 0.1 eV, so beside a steep edge they take in its tail.", "The rest of the states lies in shells that aren't named, such as most elements' outer s, or in no orbital, as between the atoms. Most metals' empty p shells aren't projected on, so their neighbours' counts and shares take in part of that weight.", "The d shell of La is wide enough to take in part of the neighbours' states, so its weight in the filled states and at the Fermi level can be too high.", "The f shell of La is empty in the free atom, so its count is mixed in from other states, and its weight in the filled states and at the Fermi level depends much on the projection.", "These states are calculated without spin–orbit coupling, which would split Au 5d."], "values": {"filled_shells": {"La 5d": {"electrons_per_atom": 2.5, "centre_eV": -2.34, "lower_mark_eV": -5.9, "upper_mark_eV": -0.2}, "La 4f": {"electrons_per_atom": 0.2, "centre_eV": -1.78, "lower_mark_eV": -5.3, "upper_mark_eV": -0.2}, "Au 5d": {"electrons_per_atom": 9.6, "centre_eV": -4.93, "lower_mark_eV": -5.9, "upper_mark_eV": -4.3}, "Zn 3d": {"electrons_per_atom": 9.9, "centre_eV": -7.49, "lower_mark_eV": -7.6, "upper_mark_eV": -7.1}}, "states_at_the_fermi_level_per_eV_per_atom": 0.63, "mean_states_per_eV_per_atom_in_ranges_from_the_fermi_level": {"−1.5 to 0 eV": 0.5, "−0.3 to 0 eV": 0.6, "0 to 0.3 eV": 0.66, "0 to 1.5 eV": 0.75}, "shares_at_the_fermi_level_percent": {"La 5d": 54, "La 4f": 8, "Au 5d": 3, "the rest": 35}, "states_at_the_fermi_level_per_eV_per_atom_of_its_element": {"La 5d": 1.03, "La 4f": 0.15, "Au 5d": 0.053, "Zn 3d": 0.005}}, "structure": {"cell": {"a": 4.625, "c": 7.532}, "sites": [["La", "2a", 0, 0, 0], ["Au", "2c", "1/3", "2/3", 0.25], ["Zn", "2d", "1/3", "2/3", 0.75]], "relaxed_in": "r²SCAN", "starting_structure": "a calculated one from the Alexandria database"}, "ground_state": {"method": "r²SCAN", "program": "our DFT code", "energy_above_hull_meV_per_atom": 0, "magnetic_order": "none"}, "notes_on_the_results": {"notes": ["Within 1.5 eV of the Fermi level the density of states, per eV and atom and averaged over about 0.1 eV, is highest (1.16) at +0.65 eV. It stays above half of that from −0.03 to +0.83 eV. Within 1.5 eV of the Fermi level it is lowest (0.18) at −1.35 eV."]}, "run_times": {"this_property": ["Our DFT code, r²SCAN single point with density of states (6 atoms, 405 k-points, 2,304-point k-mesh for the density of states): 37 s on 4 vCPUs (Intel Xeon)."]}}